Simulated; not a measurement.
{"series": "The ions of Hf(NHMe2)X4, in the gas", "what_changes": "the ligand X", "about": "These values are gathered from the members' own records, and the series may have further members that aren't given here. A pair of members is compared in the methods that have both. The methods disagree on it if two put it in opposite orders, each by more than any stated margin, and it's otherwise too close to tell if one is within that margin. Signs are counted likewise. A percentage is null where the mean size is within the margin. Agreement between methods doesn't show that they're right.", "quantities": [{"quantity": "the vertical ionisation energy, in eV", "methods_and_checks": ["Single points in PySCF, in a triple-zeta basis with diffuse functions (quadruple zeta for CCSD(T)), on ωB97X-D3(BJ) structures, with a shared spin–orbit shift and, unless the value is vertical, zero-point energy. A member may never have been made. The check that follows covers only the members that are marked as within it. On 24 measured vertical ionisation energies of transition metals' compounds (d⁰ and d¹⁰ halides and oxides, metallocenes and two carbonyls), ωB97M-V is off by a mean of 0.22 eV (2.3%), which passes the limit of 5% that was set beforehand, as do its trends."], "members": [{"member": "HfF4(NHMe2) (X = F)", "ωB97M-V": 11.35, "PBE0-D3(BJ)": 11.07, "r²SCAN-D4": 10.75, "B2GP-PLYP-D3(BJ)": 11.38}, {"member": "HfCl4(NHMe2) (X = Cl)", "ωB97M-V": 10.88, "PBE0-D3(BJ)": 10.41, "r²SCAN-D4": 10.07, "B2GP-PLYP-D3(BJ)": 10.83}, {"member": "Hf(OMe)4(NHMe2) (X = OMe, methoxo)", "ωB97M-V": 9.26, "PBE0-D3(BJ)": 8.61, "r²SCAN-D4": 8.16, "B2GP-PLYP-D3(BJ)": 9.07}], "agreement": {"margin": 0.05, "all methods": {"on_each_member's_sign": {"agree": 3, "disagree": 0}, "on_each_pair's_order": {"agree": 3, "disagree": 0}}, "PBE0-D3(BJ) against ωB97M-V": {"on_each_member's_sign": {"agree": 3, "disagree": 0}, "on_each_pair's_order": {"agree": 3, "disagree": 0}, "mean_difference": -0.467, "mean_absolute_difference_as_percent_of_the_mean_size": 4.4, "mean_absolute_difference_in_changes_between_members_as_percent_of_their_mean_size": 17.7}, "r²SCAN-D4 against ωB97M-V": {"on_each_member's_sign": {"agree": 3, "disagree": 0}, "on_each_pair's_order": {"agree": 3, "disagree": 0}, "mean_difference": -0.837, "mean_absolute_difference_as_percent_of_the_mean_size": 8.0, "mean_absolute_difference_in_changes_between_members_as_percent_of_their_mean_size": 23.9}, "B2GP-PLYP-D3(BJ) against ωB97M-V": {"on_each_member's_sign": {"agree": 3, "disagree": 0}, "on_each_pair's_order": {"agree": 3, "disagree": 0}, "mean_difference": -0.07, "mean_absolute_difference_as_percent_of_the_mean_size": 0.9, "mean_absolute_difference_in_changes_between_members_as_percent_of_their_mean_size": 10.5}}}, {"quantity": "the adiabatic ionisation energy, in eV", "methods_and_checks": ["Single points in PySCF, in a triple-zeta basis with diffuse functions (quadruple zeta for CCSD(T)), on ωB97X-D3(BJ) structures, with a shared spin–orbit shift and, unless the value is vertical, zero-point energy. A member may never have been made. Each ion has the lowest form that any start reached. Other isomers weren't searched for, and may lie lower. The check that follows covers only the members that are marked as within it. On 23 measured adiabatic ionisation energies of transition metals' compounds (small oxides, carbonyls, Cp compounds and three monofluorides), ωB97M-V is off by a mean of 0.22 eV (2.9%), which passes the limit of 5% that was set beforehand, as do its trends."], "members": [{"member": "HfF4(NHMe2) (X = F)", "note": "HfF4(NHMe2)⁺ has 1 stretched or broken Hf–N bond (4.70 Å). Without the long bond, its pieces are HfF4 (Hirshfeld charge +0.13) and C2H7N (Hirshfeld charge +0.87). So this value isn't comparable with an intact ion's.", "ωB97M-V": 9.02, "PBE0-D3(BJ)": 8.77, "r²SCAN-D4": 8.74, "B2GP-PLYP-D3(BJ)": 9.05}, {"member": "HfCl4(NHMe2) (X = Cl)", "note": "HfCl4(NHMe2)⁺ has 1 stretched or broken Hf–N bond (4.23 Å). Without the long bond, its pieces are HfCl4 (Hirshfeld charge +0.15) and C2H7N (Hirshfeld charge +0.85). So this value isn't comparable with an intact ion's.", "ωB97M-V": 8.97, "PBE0-D3(BJ)": 8.73, "r²SCAN-D4": 8.63, "B2GP-PLYP-D3(BJ)": 9.0}, {"member": "Hf(OMe)4(NHMe2) (X = OMe, methoxo)", "note": "Hf(OMe)4(NHMe2)⁺ has 1 stretched or broken Hf–N bond (3.64 Å). Without the long bond, its pieces are C4H12HfO4 (Hirshfeld charge +0.27) and C2H7N (Hirshfeld charge +0.73). DFT tends to favour such a sharing of the charge falsely. So this value isn't comparable with an intact ion's.", "ωB97M-V": 7.85, "PBE0-D3(BJ)": 7.57, "r²SCAN-D4": 7.52, "B2GP-PLYP-D3(BJ)": 7.81}], "agreement": {"margin": 0.05, "all methods": {"on_each_member's_sign": {"agree": 3, "disagree": 0}, "on_each_pair's_order": {"agree": 2, "disagree": 0, "too_close_to_tell": 1}}, "PBE0-D3(BJ) against ωB97M-V": {"on_each_member's_sign": {"agree": 3, "disagree": 0}, "on_each_pair's_order": {"agree": 2, "disagree": 0, "too_close_to_tell": 1}, "mean_difference": -0.257, "mean_absolute_difference_as_percent_of_the_mean_size": 3.0, "mean_absolute_difference_in_changes_between_members_as_percent_of_their_mean_size": 3.4}, "r²SCAN-D4 against ωB97M-V": {"on_each_member's_sign": {"agree": 3, "disagree": 0}, "on_each_pair's_order": {"agree": 2, "disagree": 0, "too_close_to_tell": 1}, "mean_difference": -0.317, "mean_absolute_difference_as_percent_of_the_mean_size": 3.7, "mean_absolute_difference_in_changes_between_members_as_percent_of_their_mean_size": 5.1}, "B2GP-PLYP-D3(BJ) against ωB97M-V": {"on_each_member's_sign": {"agree": 3, "disagree": 0}, "on_each_pair's_order": {"agree": 2, "disagree": 0, "too_close_to_tell": 1}, "mean_difference": 0.00667, "mean_absolute_difference_as_percent_of_the_mean_size": 0.4, "mean_absolute_difference_in_changes_between_members_as_percent_of_their_mean_size": 6.0}}}, {"quantity": "the adiabatic electron affinity, in eV", "methods_and_checks": ["Single points in PySCF, in a triple-zeta basis with diffuse functions (quadruple zeta for CCSD(T)), on ωB97X-D3(BJ) structures, with a shared spin–orbit shift and, unless the value is vertical, zero-point energy. A member may never have been made. Each ion has the lowest form that any start reached. Other isomers weren't searched for, and may lie lower. The check that follows covers only the members that are marked as within it. On 36 measured adiabatic electron affinities of transition metals' compounds (mostly oxides and carbonyls, with only two halides), ωB97M-V is off by a mean of 0.20 eV (9.8%), which passes the limit of 12% that was set beforehand, as do its trends."], "members": [{"member": "HfF4(NHMe2) (X = F)", "note": "In ωB97M-V the anion lies above the neutral and a free electron, so it's at best metastable.", "ωB97M-V": -0.37, "PBE0-D3(BJ)": -0.26, "r²SCAN-D4": -0.24, "B2GP-PLYP-D3(BJ)": -0.33}, {"member": "HfCl4(NHMe2) (X = Cl)", "ωB97M-V": 0.77, "PBE0-D3(BJ)": 0.7, "r²SCAN-D4": 0.7, "B2GP-PLYP-D3(BJ)": 0.62}, {"member": "Hf(OMe)4(NHMe2) (X = OMe, methoxo)", "note": "No form of Hf(OMe)4(NHMe2)⁻ was found that holds its electron and lies less than 1 eV above Hf(OMe)4(NHMe2), in ωB97X-D3(BJ) and without zero-point energy."}], "agreement": {"margin": 0.05, "all methods": {"on_each_member's_sign": {"agree": 2, "disagree": 0}, "on_each_pair's_order": {"agree": 1, "disagree": 0}}, "PBE0-D3(BJ) against ωB97M-V": {"on_each_member's_sign": {"agree": 2, "disagree": 0}, "on_each_pair's_order": {"agree": 1, "disagree": 0}, "mean_difference": 0.02, "mean_absolute_difference_as_percent_of_the_mean_size": 15.8, "mean_absolute_difference_in_changes_between_members_as_percent_of_their_mean_size": 15.8}, "r²SCAN-D4 against ωB97M-V": {"on_each_member's_sign": {"agree": 2, "disagree": 0}, "on_each_pair's_order": {"agree": 1, "disagree": 0}, "mean_difference": 0.03, "mean_absolute_difference_as_percent_of_the_mean_size": 17.5, "mean_absolute_difference_in_changes_between_members_as_percent_of_their_mean_size": 17.5}, "B2GP-PLYP-D3(BJ) against ωB97M-V": {"on_each_member's_sign": {"agree": 2, "disagree": 0}, "on_each_pair's_order": {"agree": 1, "disagree": 0}, "mean_difference": -0.055, "mean_absolute_difference_as_percent_of_the_mean_size": 16.7, "mean_absolute_difference_in_changes_between_members_as_percent_of_their_mean_size": 16.7}}}, {"quantity": "the peak of the total cross section for ionisation by electrons, in Å²", "methods_and_checks": ["The binary-encounter-Bethe (BEB) model, on PySCF's Hartree–Fock orbitals with its threshold moved to DFT's ionisation energy, or on G₀W₀'s levels from ωB97X-D3(BJ). Both have core potentials beyond Ne. On 1 measured peak cross section of a transition metal's compound, BEB on Hartree–Fock's levels is off by 0.30 Å² (2.0%), but that is too few to judge."], "members": [{"member": "HfF4(NHMe2) (X = F)", "BEB on Hartree–Fock's levels": 13.8, "BEB on G₀W₀'s levels": 16.2}, {"member": "HfCl4(NHMe2) (X = Cl)", "BEB on Hartree–Fock's levels": 23.1, "BEB on G₀W₀'s levels": 26.2}, {"member": "Hf(OMe)4(NHMe2) (X = OMe, methoxo)", "BEB on Hartree–Fock's levels": 29.8, "BEB on G₀W₀'s levels": 33.9}], "agreement": {"BEB on G₀W₀'s levels against BEB on Hartree–Fock's levels": {"on_each_member's_sign": {"agree": 3, "disagree": 0}, "on_each_pair's_order": {"agree": 3, "disagree": 0}, "mean_difference": 3.2, "mean_absolute_difference_as_percent_of_the_mean_size": 14.4, "mean_absolute_difference_in_changes_between_members_as_percent_of_their_mean_size": 10.6}}}, {"quantity": "the mean static electronic polarisability, in Å³", "methods_and_checks": ["ωB97M-V without its VV10 term, in PySCF, with all electrons in x2c-TZVPPall and diffuse functions. The polarisability is the electronic part alone, from the dipole in small static fields. The check that follows covers only the members that are marked as within it. On 16 measured polarisabilities (of hydrides, halides, three metallocenes and OsO4), ωB97M-V is off by a mean of 0.31 Å³ (3.6%), which passes the limit of 6% that was set beforehand, as do its trends."], "members": [{"member": "HfF4(NHMe2) (X = F)", "ωB97M-V": 10.4}, {"member": "HfCl4(NHMe2) (X = Cl)", "ωB97M-V": 19.2}, {"member": "Hf(OMe)4(NHMe2) (X = OMe, methoxo)", "ωB97M-V": 21.6}]}]}